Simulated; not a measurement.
{"formula": "LiAlSn", "space_group": "F-43m", "property": "effective masses", "method": {"name": "r²SCAN without spin–orbit coupling or phonons, as the bare bands' conductivity masses, averaged over each edge's carriers at 300 K", "program": "The DFT code and BoltzTraP2 26.3.1", "known_error": "In our tests against HSE06 with spin–orbit coupling, r²SCAN's mean masses were 8% off for the electrons of 12 semiconductors and 13% off for the holes of nine, which were mostly too light."}, "notes": ["The distance to the next band is the least at one k-point, among the states within 0.1 eV of the edge.", "Spin–orbit coupling on its heavy atoms can change the masses markedly.", "Spin–orbit coupling splits a degenerate valence top, and in our tests on nine cubic crystals made the holes' density-of-states mass 1.8 times lighter.", "Coordinates of k are in the reciprocal axes of the conventional cell.", "The remaining notes are on the crystal's structure and ground state.", "With spin–orbit coupling a gap in r²SCAN is usually too narrow, so it needn't be nearer the real one than the gap without."], "caution": "The crystal's structure or ground state is in some doubt; see the notes after the results.", "structure": {"cell": {"a": 6.403}, "sites": [["Li", "4a", 0, 0, 0], ["Al", "4c", 0.25, 0.25, 0.25], ["Sn", "4b", 0.5, 0.5, 0.5]], "relaxed_in": "r²SCAN", "starting_structure": "a calculated one from the Alexandria database"}, "values": {"electron_mass_mₑ": 0.4, "electron_density_of_states_mass_mₑ": 1.7, "effective_density_of_conduction_states_at_300_K_per_cm3": 5.3e+19, "conduction_bottom_at": "near k = (0.89, 0, 0)", "distance_to_the_next_conduction_band_eV": 0.28, "hole_mass_mₑ": 0.16, "hole_density_of_states_mass_mₑ": 1.3, "effective_density_of_valence_states_at_300_K_per_cm3": 3.8e+19, "valence_top_at": "Γ", "distance_to_the_next_valence_band_eV": 0.0}, "ground_state": {"method": "r²SCAN", "program": "dft", "energy_above_hull_meV_per_atom": 32, "magnetic_order": "none"}, "notes_on_the_results": {"notes": ["Three bands meet at the valence top, to within 5 meV.", "The remaining notes are on the crystal's structure and ground state.", "The crystal lies 32 meV per atom above another structure of this formula, one built by analogy with a form of LiAlGe, in space group F-43m too but with its atoms arranged differently.", "In r²SCAN, a gap as narrow as this crystal's is often half the real one, or less."]}, "run_times": {"this_property": ["r²SCAN single point with band energies, 7 runs (3 atoms, 7×7×7 k-mesh): from 4 s (bands at 1 k-point) to 9 s (bands at 243 k-points) on 4 vCPUs (Intel Xeon), summing to 50 s.", "BoltzTraP2, band interpolation and Boltzmann transport (3 atoms, 5 bands, 636 irreducible k-points): 43 s on 4 vCPUs (AMD EPYC).", "Together these used 6.2 vCPU-minutes."]}}